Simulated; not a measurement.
{"formula": "Sr2Y4Cu2Fe2O13", "space_group": "C2/c", "property": "Bader charges", "method": {"name": "r²SCAN+U (U = 3 eV on Cu and 2.5 eV on Fe), with Bader's analysis of the density", "program": "our DFT code", "known_error": "In our tests on over 100 crystals, our DFT code's and VASP's mean charges of an element differed by 0.01 e in the median, and by about 0.3 e at most, in perchlorates, where our DFT code's match a calculation with all the electrons."}, "notes": ["Sites are numbered by element in the order of the structure's list, and are given only where an element's atoms differ by 0.05 e or more.", "A Bader charge is not an oxidation state: in a salt it's usually smaller, and in an alloy it also counts how the atoms share the space.", "Our own script averages the atoms' charges, and gives any maximum of the density on a bond between two like atoms of a non-metal or metalloid to those atoms.", "The remaining notes are on the crystal's structure and ground state.", "In our tests on ten oxides and oxychlorides of divalent Cu, the gap in r²SCAN with a U missed measured ones by 0.4 eV on average, and was from 1.0 too narrow to 0.4 too wide.", "r²SCAN+U can choose the wrong magnetic order, or give one to a crystal that really has none.", "Where Cu is beyond divalent, the gap and the moments can be false: r²SCAN with a U gave both to LaCuO₃, whose films are paramagnetic metals (Wang et al., arXiv:2504.07369, 2025)."], "structure": {"cell": {"a": 22.833, "b": 5.415, "c": 10.721, "beta": 117.48}, "sites": [["Sr", "8f", 0.2497, 0.0433, 0.3659], ["Y", "8f", 0.0659, 0.039, 0.1766], ["Y", "8f", 0.0659, 0.4553, 0.4537], ["Cu", "8f", 0.147, 0.0344, 0.0133], ["Fe", "8f", 0.1556, 0.4673, 0.7888], ["O", "4e", 0, 0.2476, 0.25], ["O", "8f", 0.0001, 0.2503, 0.5275], ["O", "8f", 0.1048, 0.2589, 0.8509], ["O", "8f", 0.1406, 0.2959, 0.1383], ["O", "8f", 0.1432, 0.2085, 0.646], ["O", "8f", 0.1442, 0.2471, 0.3926], ["O", "8f", 0.2465, 0.4447, 0.8877]], "relaxed_in": "r²SCAN+U (U = 3 eV on Cu and 2.5 eV on Fe)", "starting_structure": "a calculated one from the Materials Project"}, "values": {"mean_charges_e": {"Sr": 1.62, "Y": 2.22, "Cu": 1.12, "Fe": 1.78, "O": -1.38}, "charges_of_unlike_sites_e": {"O1": -1.48, "O2": -1.45, "O3": -1.34, "O4": -1.36, "O5": -1.36, "O6": -1.36, "O7": -1.35}, "mean_basin_volumes_Å3": {"Sr": 16.4, "Y": 12.2, "Cu": 9.9, "Fe": 8.4, "O": 13.5}}, "ground_state": {"method": "r²SCAN+U", "program": "our DFT code", "energy_above_hull_meV_per_atom": 3, "magnetic_order": "antiferromagnetic"}, "run_times": {"this_property": ["Our DFT code, r²SCAN+U single point with Bader charges (46 atoms, 64 k-points, spin-polarised): 5.1 min on 16 vCPUs (Intel Xeon)."]}}